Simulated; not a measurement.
{"formula": "Y12Co6Cu", "space_group": "Im-3", "property": "electric field gradients and quadrupole couplings", "method": {"name": "r²SCAN", "program": "dft", "known_error": "In our tests on 74 crystals, none a known magnet or with a U, 83 quadrupole couplings lay typically 10% from the measured ones, but small ones can be far off, and in four salts with nearly degenerate d orbitals Fe's Mössbauer splittings were mostly 1.6 to 3 times too large."}, "notes": ["The gradients are for atoms at rest. Vzz is the tensor's principal value of largest size. A coupling is the size of eQVzz/h, for the isotope's tabulated quadrupole moment Q (Stone, IAEA, INDC(NDS)-0833, 2021).", "The gradients are those of the magnetic state, whose order, uneven filling of the orbitals or slight distortion can give a site a gradient or an asymmetry that the structure's symmetry forbids. Where it makes a site's atoms differ, the largest is given. An NQR line leaves out the hyperfine field of that order, which would split it.", "The remaining notes are on the crystal's structure and ground state.", "r²SCAN puts the magnetic metals Cr, Fe and Co too low in energy beside many of their compounds, so one that has been made can seem unstable, most of all where that element is among its competing phases.", "r²SCAN can give a metal moments that are too large, or that the real one lacks, and can choose the wrong order."], "caution": "Some of these results are doubtful; see the notes after them.", "structure": {"cell": {"a": 9.655}, "sites": [["Y", "24g", 0, 0.1925, 0.3003], ["Co", "12e", 0.1118, 0, 0.5], ["Cu", "2a", 0, 0, 0]], "relaxed_in": "r²SCAN", "starting_structure": "a calculated one from the Alexandria database"}, "values": {"sites": {"Y": {"Vzz_1e21_V_per_m2": -4.75, "asymmetry": 0.18}, "Co": {"Vzz_1e21_V_per_m2": 5.3, "asymmetry": 0.78, "Vzz_axis": "along ⟨100⟩ (towards a neighbouring Co)", "isotope": "59Co", "quadrupole_coupling_size_MHz": 53.8, "highest_NQR_line_MHz": 10.8}, "Cu": {"Vzz_1e21_V_per_m2": 0.0}}}, "ground_state": {"method": "r²SCAN", "program": "dft", "energy_above_hull_meV_per_atom": 63, "magnetic_order": "ferromagnetic"}, "notes_on_the_results": {"notes": ["By Löwdin's projections, Co's d orbitals hold 7.96 electrons, and dxy + dx²−y² − (dxz + dyz)/2 − dz² is +0.17, with z along the axis of Vzz. These counts move charge from anions to cations, so they compare only between sites with like neighbours, and to about 0.03 electron. A positive imbalance makes Vzz more positive, but uneven p orbitals, which aren't counted, often outweigh it.", "At Y, a coarser mesh of k-points may change the gradient by up to a quarter, or by 0.04 × 10²¹ V/m² where it is small."]}, "run_times": {"this_property": ["r²SCAN single point with electric field gradients, 2 runs (19 atoms, spin-polarised): 62 s (6×6×6 k-mesh) and 1.9 min (8×8×8 k-mesh) on 16 vCPUs (AMD EPYC).", "r²SCAN single point (19 atoms, 6×6×6 k-mesh, spin-polarised): 68 s on 16 vCPUs (AMD EPYC).", "Together these used 64 vCPU-minutes."]}}